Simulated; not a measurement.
{"formula": "AgZnPO4", "space_group": "P2_1/c", "property": "point defect", "of": {"defect": "interstitial O"}, "method": {"name": "HSE06 supercell at one k-point, with the atoms held where r²SCAN left them after a search in PBEsol, and corrected for its size", "program": "VASP 6.6.1, with our DFT code for the band gap and the permittivities, and pydefect 0.10.1 for the correction"}, "notes": ["Charges from +2 to −2 were calculated, in a supercell of 112 atoms whose images lie 12.5 Å apart. There, at one mean-value k-point, away from Γ, VASP relaxed 18 defect structures with PBEsol, and then, with r²SCAN, the best at each charge that the defect held. A relaxation stops, often at its first step in the second functional, once it is predicted to gain under 4 meV more in the first or 8 meV in the second, and that gain is counted. One that runs out of steps may have up to 50 meV left. The size correction (after Kumagai and Oba) uses a static permittivity of 5.9 to 7.4 by axis.", "Each charge's spin was chosen at a k-point that splits degenerate levels, and in PBEsol unless another came close there, so a higher one may be the true one. Only its likeliest places were calculated, so a lower one may have been missed. Only the nearest neighbours are listed, so longer bonds may be left out.", "The remaining notes are on the crystal's structure and ground state.", "r²SCAN puts Cu's and Ag's filled d levels too high, so such a compound's gap is typically 0.8 to 1.5 eV too narrow, and can close."], "caution": "Some of these results are doubtful; see the notes after them.", "structure": {"cell": {"a": 5.119, "b": 10.447, "c": 8.871, "beta": 124.08}, "sites": [["Ag", "4e", 0.1705, 0.1058, 0.4843], ["Zn", "4e", 0.3429, 0.6579, 0.5262], ["P", "4e", 0.3853, 0.1059, 0.2066], ["O", "4e", 0.0709, 0.1221, 0.1905], ["O", "4e", 0.3509, 0.671, 0.1155], ["O", "4e", 0.351, 0.1645, 0.0377], ["O", "4e", 0.4771, 0.5371, 0.7237]], "relaxed_in": "r²SCAN", "starting_structure": "a measured one from the Crystallography Open Database"}, "values": {"host_band_gap_eV": 3.59, "stable_charges": [1, 0, -1, -2], "transition_levels": [{"charges": "+1/0", "above_valence_band_eV": 0.72, "below_conduction_band_eV": 2.87}, {"charges": "0/-1", "above_valence_band_eV": 1.76, "below_conduction_band_eV": 1.83}, {"charges": "-1/-2", "above_valence_band_eV": 2.88, "below_conduction_band_eV": 0.71}]}, "ground_state": {"method": "r²SCAN", "program": "our DFT code", "energy_above_hull_meV_per_atom": 0, "magnetic_order": "none"}, "notes_on_the_results": {"notes": ["VASP then ran HSE06 on four of the defect's structures and on the perfect cell, with the atoms held. Those are the states that were stable in r²SCAN or might become so, and the hybrid hasn't tested any other charge. The valence-band top is the perfect cell's highest level, moved by r²SCAN's step from its k-point to the true top, and the gap of 3.6 eV is HSE06's by our DFT code.", "As the Fermi level rises through the gap, the defect's charge goes from +1 to 0, then −1, then −2. (+1/0) lies 0.72 eV above the valence-band top and 2.87 eV below the conduction-band bottom. (0/−1) lies 1.76 eV above the valence-band top and 1.83 eV below the conduction-band bottom. (−1/−2) lies 2.88 eV above the valence-band top and 0.71 eV below the conduction-band bottom.", "Counting from the valence-band top, the study from r²SCAN's energies, in the same gap, has (+1/0) at 0.66 eV; (0/−1) at 1.82 eV; (−1/−2) at 2.87 eV.", "At a charge of −2, it has 1 Zn at 1.93 Å and 3 Ag at 2.28 to 2.32 Å, and 2 O atoms have moved 0.9 to 1.2 Å away from it. At a charge of −1, with one unpaired electron and 70% of the atoms' spin on one O, it has 1 Zn at 2.02 Å and 3 Ag at 2.25 to 2.38 Å, and one O atom has moved 1.1 Å away from it. At a charge of 0, with two unpaired electrons and 51% of the atoms' spin on one O, it has 2 Ag at 2.04 to 2.08 Å. At a charge of +1, with one unpaired electron and 69% of the atoms' spin on one Ag and one O, it has 1 O at 1.50 Å.", "At a charge of +1, HSE06 leaves a force of 1.8 eV/Å, net of any in the perfect cell, on an atom, so that state might gain up to some tenths of an eV by relaxing.", "In r²SCAN another spin lay about as low at a charge of 0. The hybrid wasn't run with that spin, so such a charge may be more stable than it seems here.", "In the study in r²SCAN, the last hole at a charge of +1 is bound hardly more deeply, if at all, than one that traps itself in the perfect crystal, which gains 0.69 eV with its self-interaction avoided. So it may belong or pass to the host, and that charge may not be stable. HSE06 often makes so wide a gap too narrow, by a few tenths of an eV or, in the widest, by over 2 eV, so levels may lie further from one edge or both than is given, and one just inside the true gap may be missed.", "The remaining notes are on the crystal's structure and ground state.", "An estimate puts this formula's other structure higher. It rests on a stored DFT result in our DFT code's r²SCAN+rVV10, shifted by a fit to the scale of our DFT code's r²SCAN. Only the shift depends on a structure that a learned potential relaxed."], "on_the_method": {"known_error": "This sort of defect wasn't checked systematically, but donors' levels deeper than 0.1 eV were 0.3 eV from measured ones on average, and anion vacancies' 0.5 eV."}}, "run_times": {"this_property": ["Our DFT code, r²SCAN single point (28 atoms, 36 k-points): 16 s on 4 vCPUs (Intel Xeon Platinum 8488C).", "Our DFT code, HSE06 single point with band energies (28 atoms, 45 k-points, bands at 3 k-points): 7.2 min on 16 vCPUs (Intel Xeon).", "Our DFT code, r²SCAN single point with band energies (28 atoms, 72 k-points, bands at 4 k-points): 6 s on 16 vCPUs (AMD EPYC).", "Our DFT code, r²SCAN DFPT Γ-point phonons, permittivity and Born charges with their ground state (28 atoms, 54 k-points, further k-points of its own for the field's response): 3.5 min on 16 vCPUs (AMD EPYC).", "pydefect, finite-size charge corrections, 18 runs: 2 to 3 s each on 4 vCPUs, summing to 41 s.", "Its runs, timed or not, include those on the perfect crystal, and the semilocal search for the defect's structures."]}}